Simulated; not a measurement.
{"formula": "BiPt2Te2", "space_group": "P6_3/mmc", "property": "Bader charges", "method": {"name": "r²SCAN+rVV10, with Bader's analysis of the density", "program": "our DFT code", "known_error": "In our tests on over 100 crystals, our DFT code's and VASP's mean charges of an element differed by 0.01 e in the median, and by about 0.3 e at most, in perchlorates, where our DFT code's match a calculation with all the electrons."}, "notes": ["A Bader charge is not an oxidation state: in a salt it's usually smaller, and in an alloy it also counts how the atoms share the space.", "Our own script averages the atoms' charges, and gives any maximum of the density on a bond between two like atoms of a non-metal or metalloid to those atoms.", "Electrons between the atoms, as in an electride, count as an atom's unless the density has a maximum there.", "The values leave out spin–orbit coupling."], "structure": {"cell": {"a": 4.179, "c": 15.913}, "sites": [["Bi", "2c", "1/3", "2/3", 0.25], ["Pt", "4e", 0, 0, 0.1564], ["Te", "4f", "1/3", "2/3", 0.581]], "relaxed_in": "r²SCAN+rVV10", "starting_structure": "a calculated one from the Alexandria database"}, "values": {"mean_charges_e": {"Bi": 0.76, "Pt": -0.6, "Te": 0.22}, "mean_basin_volumes_Å3": {"Bi": 21.4, "Pt": 21.9, "Te": 27.6}}, "ground_state": {"method": "r²SCAN+rVV10", "program": "our DFT code", "energy_above_hull_meV_per_atom": 53, "magnetic_order": "none"}, "run_times": {"this_property": ["Our DFT code, r²SCAN+rVV10 single point with Bader charges (10 atoms, 576 k-points): 35 s on 4 vCPUs (AMD EPYC)."]}}